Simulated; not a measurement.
{"material": "amorphous Al₅₈Si₂₅Ti₁₁La₆ oxide", "nominal_atomic_percent": {"Al": 21.64, "La": 2.24, "O": 62.69, "Si": 9.33, "Ti": 4.1}, "how_its_cells_were_made": "The learned potential PET-MAD-S 1.6 cooled 6 melts of about 100 atoms (starting temperature 3800 to 4200 K) at 84 to 93 K/ps, with its pressure corrected to DFT's, to 45% of their starting temperature, and then to 300 K in a few ps. VASP, in r²SCAN+rVV10 without spin, then relaxed each glass's atoms and volume at 0 K. Springs kept the hot anions from pairing. So fast a quench leaves more disorder than a real glass has, and the composition may really crystallise or unmix.", "cell": "Number 4 of 6. One cell's values scatter about the glass's.", "atoms_in_the_cell": {"Al": 22, "La": 2, "O": 64, "Si": 10, "Ti": 4}, "structure": {"method": "A learned potential's quench, last relaxed in r²SCAN+rVV10 by our DFT code.", "cubic_cell_side_angstrom": 10.669, "positions_angstrom": {"Al": [[9.59, 10.37, 7.26], [7.84, 9.49, 9.22], [0.54, 9.16, 9.66], [6.39, 10.54, 0.82], [10.34, 1.37, 3.82], [5.11, 1.69, 4.5], [8.97, 4.31, 9.92], [6.27, 6.57, 8.52], [6.97, 3.11, 2.08], [2.15, 2.65, 3.46], [1.49, 4.19, 7.99], [1.27, 1.87, 6.6], [3.59, 9.26, 4.26], [0.2, 7.5, 7.31], [2.34, 8.14, 1.26], [8.04, 8.32, 6.13], [2.36, 9.25, 6.71], [8.48, 5.31, 6.79], [9.98, 4.01, 2.06], [7.48, 2.45, 5.19], [6.36, 3.38, 7.53], [9.45, 2.59, 7.83]], "La": [[1.3, 2.34, 0.23], [9.34, 7.94, 2.3]], "O": [[3.47, 5.93, 6.2], [6.96, 5.11, 7.71], [8.15, 9.2, 4.58], [6.56, 7.37, 6.25], [2.4, 3.4, 6.64], [2.53, 1.42, 2.19], [7.31, 3.89, 0.02], [1.07, 2.0, 4.78], [8.38, 3.93, 2.68], [4.66, 4.18, 7.72], [0.74, 8.53, 0.64], [2.9, 9.4, 2.47], [4.68, 3.91, 0.22], [6.11, 4.77, 2.05], [5.39, 5.25, 4.9], [1.95, 9.81, 4.96], [10.49, 10.34, 3.56], [2.41, 4.26, 9.46], [3.97, 9.95, 8.78], [3.3, 1.78, 9.38], [7.73, 7.57, 8.72], [8.63, 8.59, 0.07], [1.64, 5.34, 4.49], [5.99, 6.13, 10.21], [1.44, 8.72, 8.12], [4.69, 0.24, 1.13], [0.01, 2.42, 2.48], [2.27, 0.46, 7.27], [3.53, 8.18, 0.01], [10.14, 1.27, 6.72], [10.61, 5.58, 2.5], [4.88, 7.59, 8.39], [2.04, 4.04, 2.37], [6.03, 2.47, 9.02], [7.72, 6.64, 3.54], [4.69, 7.87, 3.94], [1.57, 0.06, 9.9], [8.06, 4.34, 5.29], [7.86, 2.49, 6.96], [6.37, 2.7, 3.67], [9.77, 10.05, 8.97], [7.35, 0.38, 9.94], [8.84, 5.94, 10.62], [10.27, 3.83, 0.33], [8.75, 2.42, 9.48], [3.94, 8.85, 6.03], [9.23, 6.93, 6.51], [1.53, 7.63, 5.99], [0.97, 5.65, 7.15], [6.04, 9.12, 10.26], [4.23, 0.27, 3.79], [2.39, 6.69, 2.22], [5.57, 2.74, 6.0], [7.95, 9.69, 7.32], [9.39, 4.45, 8.1], [10.36, 9.26, 6.13], [10.31, 7.44, 9.01], [0.59, 2.7, 8.21], [0.27, 7.89, 3.83], [7.27, 10.25, 2.41], [8.61, 1.31, 4.24], [3.69, 2.84, 4.39], [6.82, 1.77, 0.99], [6.47, 0.59, 4.98]], "Si": [[1.91, 6.1, 5.86], [1.53, 5.53, 2.83], [8.92, 7.28, 9.81], [7.58, 10.58, 3.98], [3.59, 0.2, 2.25], [7.24, 2.03, 10.05], [5.99, 4.86, 0.44], [0.43, 9.26, 4.6], [4.6, 8.64, 9.6], [2.79, 0.34, 8.86]], "Ti": [[4.92, 7.21, 5.55], [7.04, 5.13, 3.82], [4.05, 3.45, 9.29], [4.14, 4.07, 5.81]]}}, "density": {"method": "The volume that VASP's r²SCAN+rVV10 gave after the learned potential's quench.", "known_error": "It was 4% from the measured density (root mean square) in 45 oxide glasses and dense films.", "g_per_cm3": 3.24}, "thermal_conductivity": {"method": "Calculated by the harmonic theory of Allen and Feldman, in r²SCAN+rVV10 without spin, by our plane-wave PAW DFT code. That relaxed the cell's atoms again at its volume, to 0.003 eV/Å, and found its force constants by perturbation theory, at 500 eV and Γ. They were interpolated to 4×4×4 wavevectors, with the long-ranged forces of the Born charges. A mode's diffusivity sums its couplings to the others by the heat flux, and we gave that sum's delta function a Gaussian's standard deviation of 1.4 meV, which is four spacings of the lower half of the modes. The modes have Bose–Einstein statistics, and the structure is frozen at every temperature. Anharmonicity, the long free paths of sound waves, any electrons' heat and a film's interfaces are left out.", "known_error": "It usually reads low, and it failed its check on films. For about 55 bulk oxide glasses at room temperature, it gave a median 0.8 of the measured value, and 0.65 to 1.1 for eight in ten. About a quarter of those were measured as diffusivities, which we multiplied by our own heat capacities. For 19 oxide and nitride films the median was 0.8 too, but that range was 0.5 to 1.6, and it predicted the changes between one laboratory's films no better than assuming none. In–Zn and In–Ga–Zn oxides read 0.45 to 0.75, and no oxide of Hf or Zr could be checked. Other temperatures are nearly unchecked, and the cold values can be much lower still, as Si₃N₄'s was at 100 K.", "at_300_k_w_per_m_k": 1.1, "along_x_y_and_z_at_300_k_w_per_m_k": [1.13, 1.11, 1.06], "by_temperature_w_per_m_k": {"100 K": 0.453, "150 K": 0.691, "200 K": 0.872, "250 K": 1.0, "300 K": 1.1, "400 K": 1.23, "500 K": 1.3, "600 K": 1.35}}, "dielectric_response": {"method": "Perturbation theory in r²SCAN+rVV10 by our DFT code, on a shifted 2×2×2 mesh, with the ions' part from the harmonic modes at Γ. One soft mode can dominate that part in a cell.", "known_error": "These weren't themselves checked against measurements. In 356 oxide cells both constants were a median 2% above those of a method in VASP, whose static constant erred by about 25% against measured oxides. That one was 1.6 to 1.8 times too high for five of nine films with much La or Zr, and only 0.4 to 0.6 of the four highest measured constants, those of Nb₂O₅, SrTa₂O₆, LaLuO₃ and a bismuth borate.", "electronic_dielectric_constant": 2.94, "static_dielectric_constant": 10.8, "mean_born_charges_e": {"Al": 2.85, "La": 4.07, "O": -1.87, "Si": 3.26, "Ti": 4.12}}, "run_times": ["r²SCAN+rVV10 relaxation, perturbation theory with a field and Allen–Feldman sums in our DFT code (102 atoms): 467 s on 16 vCPUs (AMD EPYC)."]}